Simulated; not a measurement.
{"formula": "LaCo2Al", "space_group": "P6_3/mmc", "property": "electric field gradients and quadrupole couplings", "method": {"name": "r²SCAN", "program": "dft", "known_error": "In our tests on 74 crystals, none a known magnet or with a U, 83 quadrupole couplings lay typically 10% from the measured ones, but small ones can be far off, and in four salts with nearly degenerate d orbitals Fe's Mössbauer splittings were mostly 1.6 to 3 times too large."}, "notes": ["The gradients are for atoms at rest. Vzz is the tensor's principal value of largest size. A coupling is the size of eQVzz/h, for the isotope's tabulated quadrupole moment Q (Stone, IAEA, INDC(NDS)-0833, 2021).", "The gradients are those of the magnetic state, whose order, uneven filling of the orbitals or slight distortion can give a site a gradient or an asymmetry that the structure's symmetry forbids. Where it makes a site's atoms differ, the largest is given. An NQR line leaves out the hyperfine field of that order, which would split it.", "The remaining notes are on the crystal's structure and ground state.", "r²SCAN puts the magnetic metals Cr, Fe and Co too low in energy beside many of their compounds, so one that has been made can seem unstable, most of all where that element is among its competing phases.", "r²SCAN can give a metal moments that are too large, or that the real one lacks, and can choose the wrong order."], "caution": "Some of these results are doubtful; see the notes after them.", "structure": {"cell": {"a": 4.215, "c": 10.293}, "sites": [["La", "2c", "1/3", "2/3", 0.25], ["Co", "4f", "1/3", "2/3", 0.5168], ["Al", "2a", 0, 0, 0]], "relaxed_in": "r²SCAN", "starting_structure": "a calculated one from the Alexandria database"}, "values": {"sites": {"La": {"Vzz_1e21_V_per_m2": -12.3, "asymmetry": 0.0, "isotope": "139La", "quadrupole_coupling_size_MHz": 61.1, "highest_NQR_line_MHz": 13.1}, "Co": {"Vzz_1e21_V_per_m2": 6.48, "asymmetry": 0.0, "isotope": "59Co", "quadrupole_coupling_size_MHz": 65.8, "highest_NQR_line_MHz": 14.1}, "Al": {"Vzz_1e21_V_per_m2": 4.52, "asymmetry": 0.0, "Vzz_axis": "along c", "isotope": "27Al", "quadrupole_coupling_size_MHz": 16.0, "highest_NQR_line_MHz": 4.8}}}, "ground_state": {"method": "r²SCAN", "program": "dft", "energy_above_hull_meV_per_atom": 87, "magnetic_order": "ferromagnetic"}, "notes_on_the_results": {"notes": ["By Löwdin's projections, Al's p orbital along the axis of Vzz holds 0.82 electrons, and the two across it 0.95 each on average. These counts move charge from anions to cations, so they compare only between sites with like neighbours, and to about 0.03 electron. In our tests an imbalance of under 0.2 electron followed the gradient poorly.", "At La and Co, a coarser mesh of k-points may change the gradient by up to a quarter, or by 0.04 × 10²¹ V/m² where it is small."]}, "run_times": {"this_property": ["r²SCAN single point with electric field gradients, 2 runs (8 atoms, spin-polarised): 21 s (1,575 k-points) and 56 s (2,888 k-points) on 16 vCPUs (Intel Xeon).", "r²SCAN single point (8 atoms, 864 k-points, spin-polarised): 86 s on 4 vCPUs (Intel Xeon).", "Together these used 26 vCPU-minutes."]}}